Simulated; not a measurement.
{"film": "amorphous Ga–Zn oxide (Ga:Zn = 1:2)", "defect": "an oxygen vacancy", "method": "Plane-wave PAW DFT in VASP 6.6.1, with the potentials In_d, Ga_d_GW, Zn, O and H, at 450 eV, in a periodic amorphous cell of about 72 metal atoms, made self-consistent at the one k-point (¼, ¼, ¼). Each run begins with a rough one in PBEsol, which in a charged cell gives a BRMIX warning, as it starts from neutral atoms. Every run is a single point at a structure that r²SCAN relaxed in our DFT code, in a cell that a learned potential had quenched. A defect's structure is a minimum from a search about one site. It needn't be the lowest there, nor its charge the stable one. The cell has one defect for about 100 O, and a uniform background cancels any charge. Its O are matched to the perfect film's by the least movement, which also names any vacant site, and a distance from the defect is from the nearest of that site and its H. r²SCAN and LAK are meta-GGAs, and HSE06 is a screened hybrid. A quadrupole coupling, as NMR sees it, is C_Q = eQV_zz/h, where V_zz is the largest principal value in size of the electric field gradient at the nucleus, with the atoms at rest and no spin. η is that tensor's asymmetry, from 0 to 1, and near 1 the sign of C_Q means little. Q is 2.85783 for ²H, −25.58 for ¹⁷O, 772 for ¹¹⁵In, 107 for ⁷¹Ga and 122 for ⁶⁷Zn, in mb (Pyykkö, Mol. Phys. 116, 1328, 2018), the last good to 8%. The cores are frozen, so their polarisation is left out. The atoms described are any H, any hydroxyl's O, the nearest metal to any H on metal and, where electrons are trapped, the nearby metal or pair of metals whose spheres gain most s electrons in r²SCAN. Beside an H, those must also match the metals that hold the electrons in our DFT code. If that leaves no O or no metal, the most changed one is added, which is that within 4 Å whose 1s level the defect moves most, up or down. In, Ga and Zn count as bonded to O within 2.65, 2.35 and 2.5 Å, and to H within 2.45, 2.2 and 2.25, and H to O within 1.3.", "film's_making": "The film is modelled by 7 cubic, periodic and stoichiometric cells of 156 atoms, with no surface and no hydrogen of their own. A learned potential cooled each from a melt, at 30 K/ps from 1,900 to 700 K, at no pressure. Most compositions were cooled more slowly, but those like this one then tend to crystallise. 1 more of this film's cells was dropped for beginning to crystallise. r²SCAN relaxed the cells to zero pressure, though a cube keeps a shear stress of about 1 GPa, and aged them: it put a vacancy (neutral, and +2) or a proton at each O, or a hydride beside each metal atom, relaxed, undid that and relaxed again, and kept any form that was over 0.04 eV lower with no O–O or metal–metal bond. A wider search can still find lower ones. A sputtered or ALD film isn't made so, and its structure may differ.", "known_errors": "Against PySCF's r²SCAN with all electrons in 11 small molecules, the gradients at In, Ga and Zn were on average 10 to 12% too small with the usual potentials, and 2 to 4% with semicore ones, which free the next s and p shells. With either they were about 4% too small at O, and 3% too large at H. In four cells of amorphous InGaZnO₄, semicore potentials raised In's by 10%, Ga's by 9% and Zn's by 4%. No value here is corrected for that. In five defects' cells with the usual potentials, a cutoff of 600 eV or four k-points moved an element's in r²SCAN by under 1% on average. No larger cell was tried, and no second code has repeated a film.", "lab_check": "Against seven measured couplings of Zn, Ga and O in crystalline oxides and hydroxides, r²SCAN's median miss was 20%, which misses our bar of 15%, LAK's 20% and HSE06's 18%. r²SCAN's were 20 to 26% too small at three Ga, 43% at the one Zn, and up to 17% too large at three O. With semicore potentials, which we tried afterwards, its median miss was 18%. We found none at In or H, or in a film.", "series": "Quadrupole couplings: oxygen vacancies in amorphous Ga–Zn oxide (Ga:Zn = 1:2)", "cell": {"name": "cell 5, site 116", "atoms_with_no_defect": "Ga24 Zn48 O84", "side_Å": 12.67, "film's_density_g/cm³": 5.14}, "charge": "+2", "metals_about_the_vacant_site_in_the_perfect_film": "GaZn3", "atoms_within_4_Å_of_the_defect_or_described_below,_by_their_numbers_in_this_cell,_xyz_in_Å": "the vacant site: 0.00 0.00 0.00; O 139: -1.02 1.76 -0.03; Zn 47: 0.39 -1.91 0.74; O 141: 1.03 0.45 1.79; Ga 13: -2.02 0.43 -1.01; Zn 56: 2.32 0.83 0.35; Zn 58: -0.05 1.98 1.78; O 113: 1.54 1.86 -1.18; O 116: 0.14 -2.60 -1.00; O 95: -2.45 -1.30 -0.41; Zn 46: 0.81 0.68 -2.66; O 115: -1.11 0.39 -2.63; O 134: -1.06 -1.89 2.09; Ga 20: -0.05 2.93 -1.07; Zn 42: -1.25 -0.21 3.11; O 81: 3.28 -0.82 -0.31; O 111: 1.79 -2.04 2.16; Zn 52: -1.71 -2.55 -1.68; Zn 67: -2.93 1.78 1.30; O 109: -1.77 1.65 2.78; Ga 2: 1.83 -0.41 3.25; O 130: -3.63 1.00 -0.29; O 151: 2.18 -0.56 -3.12; Zn 43: -2.77 -2.45 1.36", "about_this_form": ["A wider search in r²SCAN has since found a lower form at this site and charge.", "The film doesn't go back once this defect is undone, so its changes include a lasting rearrangement."], "nuclei": [{"nucleus": "¹⁷O of atom 115", "is": "the most changed O within 4 Å", "neighbours_(and_how_many_O_each_metal_has)": "Ga at 1.85 Å (4 O), Ga at 1.90 Å (4 O), Zn at 1.94 Å (4 O)", "from_the_defect_Å": 2.88, "in_the_perfect_film": "Ga at 1.86 Å (4 O), Ga at 1.88 Å (5 O), Zn at 1.96 Å (4 O)", "moved_from_there_Å": 0.13, "in_the_perfect_film_in_r²SCAN": {"C_Q_MHz": 5.29, "η": 0.92}, "C_Q_MHz": {"r²SCAN": 6.29, "LAK": 5.97, "HSE06": 6.42}, "η": {"r²SCAN": 0.67, "LAK": 0.65, "HSE06": 0.69}}, {"nucleus": "⁶⁷Zn of atom 47", "is": "the most changed metal within 4 Å", "neighbours": "O at 1.89, 1.98 and 1.99 Å; nearest metal Zn at 2.72 Å", "from_the_defect_Å": 2.09, "in_the_perfect_film": "O at 1.92, 1.96, 2.01 and 2.09 Å; nearest metal Zn at 2.75 Å", "moved_from_there_Å": 0.23, "in_the_perfect_film_in_r²SCAN": {"C_Q_MHz": 17.2, "η": 0.52}, "C_Q_MHz": {"r²SCAN": 39.1, "LAK": 39.8, "HSE06": 39.9}, "η": {"r²SCAN": 0.6, "LAK": 0.58, "HSE06": 0.64}}], "other_atoms_within_4_Å": {"columns": "the atom (and its neighbours), its distance from the defect in Å, C_Q in MHz in the perfect film in r²SCAN, the same here in r²SCAN, LAK and HSE06, and η here in r²SCAN", "rows": ["O 139 (Ga2Zn2) 2.03 1.80 4.67 4.39 4.85 0.63", "O 141 (GaZn2, was GaZn3) 2.11 -3.63 -3.44 -3.33 -3.57 0.99", "Ga 13 (4 O, was 5 O) 2.30 -23.5 27.3 27.2 28.3 0.60", "Zn 56 (4 O) 2.49 18.6 14.9 15.1 15.2 0.62", "Zn 58 (4 O, was 5 O) 2.66 -15.3 -24.5 -24.7 -25.5 0.94", "O 113 (Ga2Zn2) 2.69 2.46 1.76 1.69 1.80 0.88", "O 116 (GaZn2) 2.79 5.02 5.02 4.58 5.23 0.74", "O 95 (Ga2Zn2) 2.80 3.02 -3.86 -3.74 -3.97 0.72", "Zn 46 (4 O) 2.86 24.3 -20.1 -20.2 -20.8 0.54", "O 134 (Zn4) 3.01 1.89 -1.81 -1.74 -1.87 0.29", "Ga 20 (4 O) 3.12 -7.1 15.1 15.1 15.8 0.42", "Zn 42 (4 O) 3.36 -22.2 -20.9 -21.3 -21.9 0.70", "O 81 (GaZn3) 3.40 -2.82 -2.29 -2.10 -2.46 0.76", "O 111 (GaZn3) 3.47 3.15 3.18 2.96 3.30 0.30", "Zn 52 (4 O) 3.50 18.0 16.6 16.9 17.0 0.83", "Zn 67 (4 O) 3.67 28.8 47.6 48.3 48.5 0.38", "O 109 (Zn4) 3.68 2.61 2.68 2.63 2.66 0.40", "Ga 2 (4 O, was 5 O) 3.75 15.4 -23.6 -23.8 -24.7 0.55", "O 130 (Ga2Zn2) 3.77 1.99 2.72 2.53 2.83 0.73", "O 151 (GaZn3) 3.85 2.35 3.07 2.87 3.16 0.90", "Zn 43 (4 O) 3.94 19.5 27.1 27.5 27.3 0.10"]}, "run_times": ["r²SCAN ground state, with core levels and field gradients, in VASP, 2 runs (155 to 156 atoms): 452 to 606 s each on 16 vCPUs (AMD EPYC, Intel Xeon).", "LAK ground state, with core levels and field gradients, in VASP (155 atoms): 1,017 s on 16 vCPUs (AMD EPYC).", "HSE06 ground state, with core levels and field gradients, in VASP (155 atoms): 1,846 s on 16 vCPUs (AMD EPYC)."]}